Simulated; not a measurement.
{"formula": "CsGdS2", "space_group": "P6_3/mmc", "property": "band gap and magnetic moments under pressure", "method": {"name": "r²SCAN+rVV10, from cells of slightly less and more volume with the shape and atoms relaxed, at 0 K", "program": "dft", "known_error": "In our tests of r²SCAN on nine mostly stiff crystals without moments, the gap's dE/d ln V was on average 1.0 eV from the measured one and its dE/dP 7 meV per GPa, though a soft crystal's error per GPa can be many times that, and those tests say nothing of a magnet's slopes."}, "notes": ["The remaining notes are on the crystal's structure and ground state.", "The gap in r²SCAN+rVV10 is typically 20 to 30% too narrow, by our tests.", "r²SCAN+rVV10 can choose the wrong magnetic order, or give one to a crystal that really has none."], "structure": {"cell": {"a": 4.104, "c": 16.028}, "sites": [["Cs", "2c", "1/3", "2/3", 0.25], ["Gd", "2a", 0, 0, 0], ["S", "4f", "1/3", "2/3", 0.5924]], "relaxed_in": "r²SCAN+rVV10", "starting_structure": "a measured one from the Crystallography Open Database"}, "values": {"gap_slope_with_pressure_meV_per_GPa": -39.2, "gap_slope_with_log_volume_eV": 1.8, "least_direct_gap_slope_with_log_volume_eV": 1.8, "log_moment_slope_with_log_volume": 0.01, "hydrostatic_bulk_modulus_GPa": 46.0}, "ground_state": {"method": "r²SCAN+rVV10", "program": "dft", "energy_above_hull_meV_per_atom": 0, "band_gap_eV": 2.54, "magnetic_order": "antiferromagnetic"}, "notes_on_the_results": {"notes": ["With 2% less and more volume (steps of 0.02 in ln V), and the shape and atoms relaxed, in the same magnetic order, the pressure changes by +0.96 and −0.88 GPa, which is a bulk modulus of 46.0 GPa. Each 1% of volume changes a by 0.34% and c by 0.31%.", "The r²SCAN+rVV10 gap changes by −37 meV when squeezed and by +35 meV when stretched, so dE/d ln V is 1.80 eV and dE/dP is −39.2 meV per GPa.", "The gap stays direct, so the least direct gap has nearly the same slope.", "The integral of the spin density's size, which is 1.78 μB per atom, changes by −0.02% when squeezed and by +0.02% when stretched, so d ln m/d ln V is 0.01."]}, "run_times": {"this_property": ["r²SCAN+rVV10 relaxation in a fixed cell, 6 runs (16 atoms, 100 k-points, spin-polarised): from 16 s (1 step) to 25 s (3 steps) on 16 vCPUs (AMD EPYC), summing to 2.1 min.", "r²SCAN+rVV10 single point with band energies, 3 runs (16 atoms, 100 k-points, bands at 34 k-points, spin-polarised): 18 to 22 s each on 16 vCPUs (AMD EPYC), summing to 60 s.", "Together these used 49 vCPU-minutes."]}}